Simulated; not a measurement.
{"material": "amorphous SiO₂/largely crystalline HfO₂ with an oxide layer of 75% Na and 25% Ta", "family": "dipole layers between amorphous silica and largely crystalline hafnia", "design": {"dopant": "Na", "codopant": "Ta", "share": 25}, "added_cations_1e14_per_cm2": {"Na": 5.44, "Ta": 1.81}, "method": "Learned potentials made this structure. NEP89 quenched the two films, and PET-MAD relaxed them, and then, with every mass set to 25 u, melted the middle of the stack at 5000 K, held it at 3200 K for 4.5 ps, cooled it to 1400 K in 9 ps and then to 100 K, and relaxed it. r²SCAN at 500 eV (PAW, Γ point, dipole correction) then relaxed it for up to 12 steps, towards 0.12 eV/Å. Atoms tagged 0 stayed where the potentials put them, and those tagged 2 moved as one body. The undoped stacks' and crystalline oxides' values were calculated beforehand in the DFT code, with the same PAW files. A threshold shift is the vacuum step of a blank, which is the same stack with a layer of HfO₂, less this stack's.", "check_against_measurements": "This method missed its check: for six elements, differences between mean shifts were 0.32 V off, where 0.25 was allowed and predicting no change gives 0.44. That supports a large change's direction, and not its size. The other quantities are unchecked. No measured shift was compared for Na.", "limits": "There is no silicon channel, gate metal or fixed charge, and the layer was put at the interface by hand. The potentials have no explicit long-range electrostatics. PET-MAD's energies favour large dipoles more than r²SCAN's do, so it probably exaggerates differences between layers. The slab's free faces can set its gap. The melt's height is fixed by an assumed volume for each oxide, which the added thickness mostly repeats.", "note": "This is one small glass. Its step scatters from glass to glass by 0.6 to 1.2 V, depending on the layer, so only the mean of many is a prediction. A state's shares are as the DFT code divides it among the atoms, and another division would give other shares.", "zero_of_the_shifts": "The blank only adds HfO₂ to HfO₂, which should shift nothing, yet its vacuum step lies 0.26 ± 0.05 V from that of the stack with no layer, for an unknown cause. So the zero of these shifts is unsure by about that much, and those from the blank were mostly more negative than the measured ones.", "threshold_shift_of_all_cells_V": {"mean": -1.334, "standard_error": 0.088, "cells": 127, "mean_from_the_stack_with_no_layer": -1.066}, "r2SCAN": {"vacuum_step_hafnia_less_silica_eV": 0.343, "slab_gap_eV": 3.484, "highest_filled_state_shares": {"Si": 0.0, "O": 0.92, "Hf": 0.04, "Na": 0.04, "Ta": 0.0}, "lowest_empty_state_shares": {"Si": 0.31, "O": 0.65, "Hf": 0.0, "Na": 0.04, "Ta": 0.0}, "threshold_shift_V": -1.584, "largest_force_left_eV_per_angstrom": 0.08, "dopants": {"Na": {"effective_coordination_number": 3.41, "oxygen_bond_angstrom": 2.35, "share_of_its_oxygens_on_Si": 0.65, "share_of_its_oxygens_on_Hf": 0.53}, "Ta": {"effective_coordination_number": 5.18, "oxygen_bond_angstrom": 1.94, "share_of_its_oxygens_on_Si": 0.1, "share_of_its_oxygens_on_Hf": 0.7}}, "Si_O_Si_bridges": 43, "oxygens_on_one_Si": 10, "O_O_bonds": 0}, "structure_from_the_learned_potentials": {"cell_angstrom": [10.5, 10.5, 29.0], "elements": "Si Si O O O O Si Si O Si Si Si O O Si O O O O O Si Si Si O Si Si O O Si Si O Si O O O O O Si Si O O O O O O O O O O O Si O Si O O O Si O O O Si O O O O O O O O Si Si O O O O O Hf Hf Hf O O O Hf O O O O O Hf O Hf O Hf O O O O Hf O O Hf O Hf Hf Hf O O Hf Hf O Hf O O O O O Hf O O O O O Hf Hf Hf O Hf O Hf O O O O O O Hf O O O O O Hf O Hf Na Ta O O Na O Na Na O Na Na O O O O Ta", "tags": "1110111010001000001010101001111100010000111001100100101001011110011001011121111112121222212121211222122211121122221211122121211222111122222211211111111111111111", "positions_angstrom": [[1.607, 0.72, 12.333], [7.889, 1.233, 9.405], [2.336, 5.764, 9.834], [2.651, 1.291, 7.448], [3.92, 8.616, 13.881], [8.297, 9.447, 12.396], [4.768, 8.977, 12.484], [8.625, 1.405, 6.339], [8.297, 6.737, 12.503], [2.862, 2.906, 7.379], [1.826, 6.92, 8.732], [10.411, 3.842, 6.289], [5.52, 10.332, 17.667], [6.499, 3.457, 7.612], [7.624, 4.631, 7.656], [4.256, 3.054, 6.458], [7.015, 5.874, 6.833], [8.949, 10.359, 5.916], [6.04, 7.932, 12.594], [7.37, 8.236, 5.791], [9.014, 0.408, 12.162], [3.783, 0.12, 7.486], [3.602, 4.659, 9.94], [3.461, 9.398, 6.455], [7.535, 8.064, 11.986], [7.291, 8.768, 8.997], [8.755, 1.414, 7.982], [6.915, 2.516, 9.953], [2.872, 3.478, 12.815], [6.69, 4.195, 10.128], [8.42, 1.461, 13.222], [4.732, 0.865, 16.68], [2.096, 7.242, 5.586], [6.136, 8.044, 8.107], [7.091, 1.838, 5.853], [5.31, 10.443, 12.431], [9.135, 4.276, 7.202], [0.604, 6.722, 6.073], [6.324, 7.329, 6.643], [3.176, 3.6, 8.838], [2.347, 0.18, 13.639], [0.084, 0.232, 12.451], [5.217, 4.839, 9.722], [7.843, 4.937, 9.22], [9.776, 2.42, 5.707], [7.491, 7.991, 10.369], [1.687, 8.317, 9.578], [1.421, 3.504, 6.872], [3.222, 7.095, 7.909], [1.748, 2.343, 12.318], [3.409, 7.758, 6.43], [8.639, 8.682, 8.038], [8.03, 5.143, 12.712], [4.869, 7.239, 5.922], [3.822, 8.531, 11.196], [10.0, 7.893, 5.808], [8.78, 8.806, 6.389], [2.21, 0.099, 10.952], [7.026, 10.352, 9.245], [6.881, 4.598, 11.662], [3.173, 9.825, 14.718], [7.527, 4.649, 14.178], [1.977, 4.793, 13.241], [5.224, 0.85, 7.262], [3.758, 9.966, 8.947], [3.622, 5.89, 19.627], [3.5, 3.954, 11.368], [0.204, 5.249, 5.452], [0.657, 6.54, 7.69], [2.868, 9.339, 10.166], [5.748, 2.313, 6.74], [8.909, 0.957, 10.627], [6.104, 2.345, 19.683], [3.556, 2.344, 19.7], [7.839, 2.418, 23.542], [8.861, 9.369, 19.487], [7.429, 5.962, 18.388], [7.44, 2.646, 17.826], [4.738, 7.716, 19.406], [2.312, 9.368, 15.969], [0.176, 3.514, 15.149], [2.589, 5.922, 23.536], [10.0, 7.696, 19.394], [10.28, 2.42, 23.485], [3.507, 9.5, 19.464], [7.841, 5.916, 23.537], [2.582, 9.421, 23.54], [10.234, 7.673, 21.528], [8.985, 7.669, 23.115], [10.359, 6.41, 14.625], [6.398, 9.417, 22.015], [3.299, 4.16, 17.945], [8.986, 0.666, 23.117], [5.554, 2.201, 16.757], [7.511, 4.164, 21.725], [8.629, 7.52, 17.794], [8.883, 5.947, 19.821], [3.732, 0.668, 23.115], [4.984, 0.667, 21.53], [7.514, 0.665, 21.729], [8.89, 3.096, 14.352], [4.985, 7.666, 21.528], [3.732, 7.67, 23.112], [3.735, 4.169, 23.116], [2.056, 2.472, 18.341], [8.196, 0.707, 17.981], [0.979, 5.941, 19.8], [1.149, 5.922, 22.009], [7.393, 9.299, 17.855], [2.208, 5.778, 16.216], [6.399, 5.916, 22.014], [7.512, 7.669, 21.727], [4.984, 4.168, 21.532], [10.236, 0.668, 21.529], [0.863, 9.36, 19.83], [10.281, 5.921, 23.482], [4.785, 4.104, 19.379], [0.847, 2.463, 19.92], [0.828, 0.702, 17.982], [2.262, 7.673, 21.721], [2.264, 0.672, 21.723], [6.076, 9.417, 19.904], [6.398, 2.414, 22.015], [9.811, 0.673, 19.364], [1.146, 9.422, 22.01], [7.451, 9.211, 15.939], [4.754, 0.61, 19.489], [10.276, 9.422, 23.484], [1.149, 2.421, 22.012], [2.587, 2.421, 23.541], [3.295, 7.562, 17.907], [6.12, 4.412, 17.888], [8.865, 2.516, 19.478], [6.113, 5.936, 19.947], [5.023, 9.417, 23.482], [8.986, 4.166, 23.112], [5.029, 2.417, 23.489], [5.031, 5.921, 23.488], [7.834, 9.418, 23.548], [2.263, 4.171, 21.725], [0.853, 7.618, 17.866], [9.964, 4.209, 19.398], [10.235, 4.167, 21.526], [2.023, 9.338, 18.027], [0.592, 4.72, 11.318], [2.232, 5.904, 18.217], [3.343, 0.947, 17.553], [0.889, 4.191, 17.958], [9.399, 8.072, 15.653], [7.959, 2.49, 15.893], [5.056, 1.915, 11.723], [5.497, 7.967, 15.653], [4.472, 0.213, 15.232], [5.546, 3.796, 15.206], [6.802, 0.24, 14.396], [4.009, 3.004, 13.754], [6.062, 7.531, 17.898], [8.62, 4.385, 17.808], [9.368, 4.264, 12.544], [1.061, 5.152, 14.898]]}, "structure_after_r2SCAN": {"cell_angstrom": [10.5, 10.5, 29.0], "elements": "Si Si O O O O Si Si O Si Si Si O O Si O O O O O Si Si Si O Si Si O O Si Si O Si O O O O O Si Si O O O O O O O O O O O Si O Si O O O Si O O O Si O O O O O O O O Si Si O O O O O Hf Hf Hf O O O Hf O O O O O Hf O Hf O Hf O O O O Hf O O Hf O Hf Hf Hf O O Hf Hf O Hf O O O O O Hf O O O O O Hf Hf Hf O Hf O Hf O O O O O O Hf O O O O O Hf O Hf Na Ta O O Na O Na Na O Na Na O O O O Ta", "tags": "1110111010001000001010101001111100010000111001100100101001011110011001011121111112121222212121211222122211121122221211122121211222111122222211211111111111111111", "positions_angstrom": [[1.622, 0.638, 12.404], [7.908, 1.214, 9.41], [2.341, 5.765, 9.818], [2.651, 1.291, 7.448], [3.921, 8.444, 13.819], [8.385, 9.344, 12.375], [4.797, 8.916, 12.473], [8.625, 1.405, 6.339], [8.31, 6.629, 12.486], [2.862, 2.906, 7.379], [1.826, 6.92, 8.732], [10.411, 3.842, 6.289], [5.472, 9.969, 17.669], [6.499, 3.457, 7.612], [7.624, 4.631, 7.656], [4.256, 3.054, 6.458], [7.015, 5.874, 6.833], [8.949, 10.359, 5.916], [6.075, 7.874, 12.535], [7.37, 8.236, 5.791], [8.983, 0.36, 12.155], [3.783, 0.12, 7.486], [3.602, 4.646, 9.956], [3.461, 9.398, 6.455], [7.577, 7.981, 11.965], [7.291, 8.768, 8.997], [8.755, 1.414, 7.982], [6.974, 2.504, 9.936], [2.997, 3.405, 12.846], [6.698, 4.165, 10.127], [8.202, 1.382, 13.136], [4.71, 0.548, 16.716], [2.096, 7.242, 5.586], [6.136, 8.044, 8.107], [7.091, 1.838, 5.853], [5.323, 10.387, 12.492], [9.135, 4.276, 7.202], [0.604, 6.722, 6.073], [6.324, 7.329, 6.643], [3.176, 3.6, 8.838], [2.264, -0.048, 13.697], [0.037, 0.373, 12.552], [5.223, 4.806, 9.732], [7.843, 4.937, 9.22], [9.776, 2.42, 5.707], [7.544, 7.956, 10.342], [1.69, 8.315, 9.563], [1.421, 3.504, 6.872], [3.222, 7.095, 7.909], [1.935, 2.221, 12.406], [3.409, 7.758, 6.43], [8.639, 8.682, 8.038], [8.04, 5.032, 12.741], [4.869, 7.239, 5.922], [3.868, 8.51, 11.155], [10.0, 7.893, 5.808], [8.78, 8.806, 6.389], [2.123, -0.009, 10.998], [7.026, 10.352, 9.245], [6.886, 4.506, 11.675], [3.141, 9.58, 14.723], [7.502, 4.512, 14.191], [2.03, 4.635, 13.379], [5.224, 0.85, 7.262], [3.758, 9.966, 8.947], [3.587, 5.558, 19.669], [3.453, 4.018, 11.397], [0.204, 5.249, 5.452], [0.657, 6.54, 7.69], [2.877, 9.324, 10.172], [5.748, 2.313, 6.74], [8.934, 0.877, 10.607], [6.072, 2.005, 19.68], [3.517, 2.011, 19.747], [7.794, 2.076, 23.571], [8.825, 9.046, 19.52], [7.403, 5.633, 18.422], [7.436, 2.315, 17.846], [4.709, 7.394, 19.439], [2.33, 9.047, 15.98], [0.154, 3.179, 15.119], [2.544, 5.581, 23.565], [9.966, 7.367, 19.428], [10.235, 2.079, 23.514], [3.472, 9.187, 19.484], [7.796, 5.575, 23.566], [2.537, 9.08, 23.568], [10.189, 7.332, 21.557], [8.94, 7.328, 23.144], [10.316, 6.072, 14.703], [6.353, 9.076, 22.044], [3.286, 3.824, 17.984], [8.941, 0.325, 23.146], [5.585, 1.85, 16.774], [7.466, 3.823, 21.754], [8.605, 7.194, 17.833], [8.845, 5.613, 19.853], [3.687, 0.327, 23.144], [4.94, 0.326, 21.559], [7.469, 0.324, 21.758], [8.831, 2.926, 14.353], [4.94, 7.325, 21.557], [3.688, 7.329, 23.141], [3.69, 3.828, 23.145], [2.032, 2.144, 18.38], [8.187, 0.38, 17.974], [0.937, 5.603, 19.826], [1.104, 5.581, 22.038], [7.37, 8.968, 17.893], [2.219, 5.461, 16.282], [6.354, 5.575, 22.043], [7.468, 7.327, 21.756], [4.94, 3.826, 21.561], [10.191, 0.327, 21.558], [0.828, 9.026, 19.849], [10.236, 5.58, 23.511], [4.761, 3.772, 19.411], [0.801, 2.128, 19.938], [0.809, 0.366, 18.006], [2.218, 7.332, 21.75], [2.219, 0.33, 21.752], [6.039, 9.087, 19.922], [6.353, 2.073, 22.044], [9.791, 0.342, 19.391], [1.101, 9.081, 22.038], [7.434, 8.878, 15.975], [4.728, 0.286, 19.525], [10.232, 9.081, 23.513], [1.104, 2.08, 22.04], [2.542, 2.08, 23.57], [3.276, 7.24, 17.948], [6.086, 4.088, 17.898], [8.826, 2.182, 19.502], [6.073, 5.591, 19.967], [4.978, 9.076, 23.511], [8.941, 3.825, 23.141], [4.984, 2.076, 23.518], [4.986, 5.58, 23.517], [7.789, 9.076, 23.576], [2.218, 3.829, 21.754], [0.828, 7.288, 17.894], [9.932, 3.877, 19.426], [10.19, 3.826, 21.555], [1.999, 9.003, 18.062], [0.667, 4.923, 11.54], [2.211, 5.574, 18.273], [3.33, 0.654, 17.582], [0.861, 3.865, 17.968], [9.429, 7.77, 15.746], [7.95, 2.228, 15.876], [5.771, 2.015, 12.438], [5.39, 7.753, 15.745], [4.427, -0.022, 15.241], [5.432, 3.711, 15.52], [6.879, 0.033, 14.583], [4.208, 3.018, 13.747], [6.031, 7.202, 17.93], [8.598, 4.058, 17.833], [9.367, 4.141, 12.555], [1.039, 4.837, 14.999]]}, "run_times": ["melt and quench of 2 cells with the learned potential PET-MAD, 64 runs (160 atoms): 1,994 to 6,026 s each on 4 vCPUs (AMD EPYC, Intel Xeon).", "r²SCAN relaxation, 127 runs (160 atoms): 106 to 1,113 s each on 16 vCPUs (AMD EPYC, Intel Xeon).", "HSE06 single point, 4 runs (160 atoms): 590 to 739 s each on 16 vCPUs (AMD EPYC, Intel Xeon)."]}